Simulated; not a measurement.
{"formula": "Hf4Ni2S", "space_group": "C2/m", "property": "electric field gradients and quadrupole couplings", "method": {"name": "r²SCAN", "program": "our DFT code", "known_error": "In our tests on 74 crystals, 83 quadrupole couplings of various elements lay typically 10% from the measured ones, and within 25% four times in five, though small ones can be far off."}, "notes": ["The gradients are for atoms at rest. Vzz is the tensor's principal value of largest size. A coupling is the size of eQVzz/h, for the isotope's tabulated quadrupole moment Q (Stone, IAEA, INDC(NDS)-0833, 2021). A site's number counts its element's sites in the structure's order.", "Spin–orbit coupling is left out, which can move the gradients at and beside Hf. In our tests it moved some heavy elements' by next to nothing, and Bi's in Bi₂Se₃ by over half.", "The gradient at Ni is less sure than the known error says. In our repeats of gradients over 0.3 × 10²¹ V/m² that passed our other checks, our DFT code's and VASP's sizes differed by over a quarter at 17 of 48 sites of Ni and 12 of 44 of Ir, against 4% of all others."], "caution": "Some of these results are doubtful; see the notes after them.", "structure": {"cell": {"a": 11.384, "b": 3.421, "c": 7.753, "beta": 125.25}, "sites": [["Hf", "4i", 0.0934, 0, 0.3885], ["Hf", "4i", 0.3123, 0, 0.9019], ["Ni", "4i", 0.3834, 0, 0.3275], ["S", "2a", 0, 0, 0]], "relaxed_in": "r²SCAN", "starting_structure": "a calculated one from the Alexandria database"}, "values": {"sites": {"Hf1": {"Vzz_1e21_V_per_m2": -4.77, "asymmetry": 0.87, "isotope": "177Hf", "quadrupole_coupling_size_MHz": 388, "highest_NQR_line_MHz": 76.4}, "Hf2": {"Vzz_1e21_V_per_m2": -2.22, "asymmetry": 0.1, "isotope": "177Hf", "quadrupole_coupling_size_MHz": 181, "highest_NQR_line_MHz": 38.7}, "Ni": {"Vzz_1e21_V_per_m2": 6.8, "asymmetry": 0.85, "isotope": "61Ni", "quadrupole_coupling_size_MHz": 26.6, "highest_NQR_line_MHz": 14.8}, "S": {"Vzz_1e21_V_per_m2": -1.37, "asymmetry": 0.77, "Vzz_axis": "at 44° to its shortest bond (to Hf)", "isotope": "33S", "quadrupole_coupling_size_MHz": 2.3, "highest_NQR_line_MHz": 1.26}}}, "ground_state": {"method": "r²SCAN", "program": "our DFT code", "energy_above_hull_meV_per_atom": 66, "magnetic_order": "none"}, "notes_on_the_results": {"notes": ["By Löwdin's projections, S's p orbital along the axis of Vzz holds 1.50 electrons, and the two across it 1.50 each on average. These counts move charge from anions to cations, so they compare only between sites with like neighbours, and to about 0.03 electron. In our tests an imbalance of under 0.2 electron followed the gradient poorly.", "At Hf1, Hf2 and Ni, a coarser mesh of k-points may change the gradient by up to a quarter, or by 0.04 × 10²¹ V/m² where it is small.", "Where the asymmetry is near 1, Vzz's sign and axis say little."]}, "run_times": {"this_property": ["Our DFT code, r²SCAN single point with electric field gradients, 2 runs (7 atoms): 29 s (3,267 k-points) and 47 s (1,701 k-points) on 16 vCPUs.", "Our DFT code, r²SCAN single point (7 atoms, 756 k-points): 30 s on 16 vCPUs (Intel Xeon).", "Together these used 28 vCPU-minutes."]}}